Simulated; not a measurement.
{"property": "capture of carriers at a defect's level", "host": "α-quartz SiO₂", "formula": "SiO2", "space_group": "P3_221", "defect": "an interstitial N", "symbol": "N_i", "level": "(-2/-3)", "method": "Every value is calculated by DFT, and not measured, in our plane-wave PAW DFT code. Each is under its method's name: the screened hybrid HSE06; DD-r²SCAN, which is r²SCAN with a share of 1/ε∞ = 0.417 of unscreened exact exchange; the middle-range hybrid HISS; or plain r²SCAN, whose gap is too narrow. The cell has 144 sites, on r²SCAN's lattice, with one mean-value k-point and smooth cutoffs centred on 510 eV (HSE06 and HISS) and 540 eV (DD-r²SCAN and r²SCAN). Each charge's start came from a search of many sites, shapes and spins in r²SCAN and HSE06. HSE06 relaxed those starts. To find two states that a downhill path joins, one charge's structure is then given the other charge and relaxed. Each method relaxed both states at those spins, and followed each along the line through the minima, with closed shells kept unpolarised. Lower electronic states were searched for at both minima's structures, and not at the other points. The points take a looser SCF tolerance than the default, which moved a test's energy by under 0.2 meV. Where the carrier leaves its orbital on the defect, the difference of the two curves is extended as a straight line. Levels have Kumagai and Oba's correction (Phys. Rev. B 89, 195205), and count from that method's own band edges. The ions beyond the cell are added, as a second vibration that a point charge displaces, to the relaxation energies, Huang–Rhys factors, light, barriers and cross-sections. Cross-sections follow Alkauskas, Yan and Van de Walle (Phys. Rev. B 90, 075202), on each method's anharmonic curves. All take HSE06's electron–phonon coupling with the bands within 26 meV of the edge, uncorrected for the cell's charge, and a point charge's Sommerfeld factor at HSE06's harmonic mean mass. That analysis is by our own code. There is no spin–orbit coupling, dispersion term, vibrational entropy or narrowing of the gap by vibrations.", "lab_check": {"result": "This kind missed most of the marks that were set before it was compared with measurements. Only its levels passed. The figures are HSE06's, mostly for Si, Ge and GaN, and no gate oxide or silicon nitride was checked.", "levels": "Passed in HSE06 and DD-r²SCAN, and missed in the other two. 55 of 57 were found, and missed by 0.13 eV on average (10% of the gap), and by up to 0.67. DD-r²SCAN's missed by 0.13, HISS's by 0.18 and r²SCAN's by 0.28. Differences within a host missed by 0.14 eV, which is 90% of their mean size, though those over 0.2 eV had the right sign in 93% of pairs. The only three in oxides (Ga₂O₃ and ZnO) were all about 0.4 eV too shallow (34 to 71% of their depth). HSE06's gaps of GaN and AlN are 8% too narrow, and the other hybrids' 5 to 16% too wide. Oxides' gaps may be further off.", "relaxation_energies": "Missed. 20 were too large by 0.17 eV on average (53% of the measured mean), as an offset and not a factor, and the other hybrids' were larger still. In GaN about 0.07 eV of that comes from how the measured ones are defined. Changes within a host were good to 28%, and those over 0.1 eV had the right sign in 96% of pairs. Ten phonon energies were 37% too low, largely as they leave out the ions beyond the cell.", "light": "Missed. All 16 energies were too low, by 0.45 eV on average (17%; DD-r²SCAN's missed by 12% and HISS's by 11%) and by up to 1.3 in ZnO, though changes over 0.2 eV within a host all had the right sign. Ten widths in GaN were within 11% on average, but their order was unreliable.", "cross_sections": "Missed badly. 30 of 44 got a value. The 16 that release under three times their relaxation energy were off by a median factor of 10, and by up to 10⁵. The other 14 were off by a median factor of about 6,000, and by up to 10¹⁰ or more, nearly all too low, as were all 7 at attractive centres.", "barriers": "Missed. The cross-sections' own had a value for only 11, which missed by 0.02 eV on average, or as much as their size. Of the 16 classical barriers on the curves, 8 were under 0.1 eV, and the rest were 0.12 to 2.3 eV. So a high barrier or a small cross-section here doesn't show that the real capture is slow."}, "known_error": "A random sample, of 69 levels of 25 defects, was repeated in HSE06 in a cell about twice as large, at one k-point. In gaps over 2 eV the levels moved by 0.3% of the gap on average, the relaxation energies by 1.5% of their mean and the barriers by 5% of theirs. In narrower gaps those were 1.3%, 7% and 27%, the last mostly in a few cases. Cross-sections typically moved under twofold, but at worst by over 10⁵ (in Ge). By the later, fuller set of those repeats, about one in nine distances between the minima, and one in seven Huang–Rhys factors, moved by 10% or more. Searching 26 crossings in all coordinates changed their barriers by about 20% of their mean, and lowered 5 by over 0.1 eV. In a small cell, VASP's HSE06 repeated 172 sums of the two relaxation energies to 0.3% of their mean in the wider gaps, and to 0.5% in the narrower. In one more it ended in another electronic state, and was 55% higher. A barrier that rests on an extended curve is rough. Searching 47 defects again, with three times the random moves, found a state that was over 0.1 eV lower at 5 of their 154 stable charges (3%), all in oxides.", "definitions": "Q is the mass-weighted distance along the straight line from the higher charge's minimum (x = 0) to the lower's (x = 1). A charge's relaxation energy is its energy at the other's structure above its own minimum. Its phonon energy is from the cell's curvature along Q about that minimum, and its Huang–Rhys factor counts the phonons in its relaxation. A barrier on the curves is the least classical energy at which the two states meet, with the carrier at its band's edge. Tunnelling or a crossing off the line can make a real activation energy far lower, and a repulsive centre's field adds to it. Marcus's is (released − λ)²/4λ, for the mean relaxation energy λ, where the two are within twofold. A capture is inverted if it releases more than the final charge's relaxation energy. Light's energies are vertical ones, between the level and that band's edge. They're given where they lie in the gap and both charges keep the carrier on the defect, and don't show that it glows. A width is at half height, for a Gaussian. It takes one vibration along the line for all those in the cell, and so is narrower than they would give wherever soft and stiff ones both take part. A cross-section is for direct capture by many phonons alone, into one final structure, and is the coefficient over √(3kT/m), with the density-of-states mass. It leaves out capture through excited or hydrogen-like states, other vibrations, Auger capture and light, so a real one can be far larger. The carrier is taken to be in its band, though many oxides trap holes by themselves. A host's atom between the sites, with an empty site beside it, has sometimes just swung aside by about 1 Å, with its bonds whole. A small v is a vacancy.", "notes_with_values_in_HSE06_unless_they_name_another_method": ["Some of these results are doubtful; see the notes after them."], "band_gap_eV": {"HSE06": 7.82, "DD-r²SCAN": 10.58, "HISS": 8.97, "r²SCAN": 6.61}, "level_above_valence_band_eV": {"HSE06": 6.73, "DD-r²SCAN": 8.7, "HISS": 7.55, "r²SCAN": 5.95}, "distance_between_the_minima_u½Å": {"HSE06": 9.74, "DD-r²SCAN": 10.02, "HISS": 9.95, "r²SCAN": 9.6}, "longest_move_of_an_atom_Å": {"HSE06": 0.67, "DD-r²SCAN": 0.67, "HISS": 0.68, "r²SCAN": 0.67}, "part_of_each_relaxation_energy_from_ions_beyond_the_cell_eV": 0.33, "states": [{"charge": -2, "net_spin_μB": 1, "structure_in_HSE06": "One O lies between the sites, with 2 Si at 1.71 to 1.76 Å and 1 N at 2.14 Å. One N lies 0.71 Å from a 2-fold site of O, with 2 Si at 1.73 to 1.76 Å and 1 O at 2.14 Å. Those two atoms are 2.14 Å apart.", "relaxation_energy_eV": {"HSE06": 2.15, "DD-r²SCAN": 2.3, "HISS": 2.27, "r²SCAN": 2.13}, "phonon_energy_meV": {"HSE06": 21, "DD-r²SCAN": 22, "HISS": 21, "r²SCAN": 21}, "Huang_Rhys_factor": {"HSE06": 89.0, "DD-r²SCAN": 94.0, "HISS": 93.0, "r²SCAN": 87.0}}, {"charge": -3, "net_spin_μB": 0, "structure_in_HSE06": "One O lies between the sites, with 2 Si at 1.66 to 1.73 Å. One N lies 0.98 Å from a 2-fold site of O, with 3 Si at 1.73 to 1.85 Å. Those two atoms are 2.35 Å apart. Of the host's other atoms, these have drawn together: Si–Si from 3.06 to 2.57 Å.", "relaxation_energy_eV": {"HSE06": 2.2, "DD-r²SCAN": 2.21, "HISS": 2.23, "r²SCAN": 2.04}, "phonon_energy_meV": {"HSE06": 30, "DD-r²SCAN": 30, "HISS": 30, "r²SCAN": 29}, "Huang_Rhys_factor": {"HSE06": 66.0, "DD-r²SCAN": 65.0, "HISS": 66.0, "r²SCAN": 61.0}}], "electron_capture": {"reaction": "N_i(-2) + e⁻ → N_i(-3)", "centre": "repulsive", "energy_released_eV": {"HSE06": 1.09, "DD-r²SCAN": 1.88, "HISS": 1.42, "r²SCAN": 0.66}, "barrier_on_the_curves_eV": {"DD-r²SCAN": 0.04}, "Marcus's_barrier_eV": {"HSE06": 0.14, "DD-r²SCAN": 0.02, "HISS": 0.08, "r²SCAN": 0.24}, "absorbed_light_that_frees_the_carrier_eV": {"HSE06": 3.24, "DD-r²SCAN": 4.18, "HISS": 3.69, "r²SCAN": 2.79}, "doubts_on_the_cross_section": "The coupling along the line is very weak, as it is where symmetry forbids it, so other vibrations, or a band just past the edge, may carry the capture. A point charge overstates the repulsion of so heavy or weakly screened a carrier.", "direct_multiphonon_cross_section_at_300_K_cm²": {"HSE06": "under 1e-24", "DD-r²SCAN": "under 1e-24", "HISS": "under 1e-24", "r²SCAN": "under 1e-24"}, "in_HSE06": {"coupling_eV_per_u½Å": 0.0005, "coupling_taken_at": "N_i(-3)", "Sommerfeld_factor_at_300_K": 1.3e-08}}, "hole_capture": {"reaction": "N_i(-3) + h⁺ → N_i(-2)", "centre": "attractive", "energy_released_eV": {"HSE06": 6.73, "DD-r²SCAN": 8.7, "HISS": 7.55, "r²SCAN": 5.95}, "barrier_rests_on_an_extended_curve_in": "HSE06, DD-r²SCAN, HISS and r²SCAN", "barrier_on_the_curves_eV": {"HSE06": "over 2.5", "DD-r²SCAN": "over 2.5", "HISS": "over 2.5", "r²SCAN": "over 2.5"}, "Marcus's_barrier_eV": {"HSE06": 2.39, "DD-r²SCAN": "over 2.5", "HISS": "over 2.5", "r²SCAN": 1.79}, "emitted_light_eV": {"HSE06": 4.58, "DD-r²SCAN": 6.4, "HISS": 5.29, "r²SCAN": 3.82}, "its_width_at_0_K_eV": {"HSE06": 0.54, "DD-r²SCAN": 0.55, "HISS": 0.55, "r²SCAN": 0.53}, "doubts_on_the_cross_section": "In HSE06 the capture releases over three times its relaxation energy, where one vibration gives far too little, and other routes usually take over. An attractive centre often captures much faster through its hydrogen-like states.", "direct_multiphonon_cross_section_at_300_K_cm²": {"HSE06": "under 1e-24", "DD-r²SCAN": "under 1e-24", "HISS": "under 1e-24", "r²SCAN": "under 1e-24"}, "in_HSE06": {"coupling_eV_per_u½Å": 0.01, "coupling_taken_at": "N_i(-2)", "Sommerfeld_factor_at_300_K": 190.0}}, "agreement_between_methods": {"the_level_lies": {"in the gap's upper half": "HSE06, DD-r²SCAN, HISS and r²SCAN"}, "the_lower_barrier_on_the_curves_is": {"the electron's": "HSE06, DD-r²SCAN, HISS and r²SCAN"}, "the_electron's_capture_is": {"not inverted": "HSE06, DD-r²SCAN, HISS and r²SCAN"}, "the_hole's_capture_is": {"inverted": "HSE06, DD-r²SCAN, HISS and r²SCAN"}, "range_of_λ_among_the_hybrids_as_percent_of_its_mean": 4}, "atoms_in_HSE06": {"orbital_that_takes_the_carrier": "By Löwdin's projections at x = 0.5 and one k-point, which can make like atoms differ, it has 67% on N1 (mostly p) and 19% on O1 (mostly p), and 0% on the half of the atoms that is furthest from the defect.", "bonds_and_near_distances_that_change_most_Å_from_-2_to_-3": ["Si3–N1 2.956 → 1.852", "Si3–Si2 3.032 → 2.568", "Si3–O5 1.639 → 1.932", "O1–N1 2.14 → 2.35", "Si1–O2 1.718 → 1.861", "Si1–N1 1.759 → 1.850", "Si1–Si2 2.660 → 2.575"], "columns": "atom | place at x = 0, in Å from the defect's middle | move to x = 1, in Å | moments at x = 0 and 1, in μB | Bader charges likewise", "nearest_atoms": ["O1 | 0.24 0.60 -0.85 | 0.43 -0.27 -0.03 | 0.24 0.00 | -1.50 -1.66", "N1 | -0.24 -0.60 0.85 | -0.05 -0.47 -0.12 | 0.63 0.00 | -1.73 -2.33", "Si1 | 0.77 0.83 0.76 | -0.13 -0.30 0.01 | 0.03 0.00 | 3.30 3.29", "Si2 | -0.17 -1.11 -0.80 | 0.05 -0.10 -0.19 | 0.03 0.00 | 3.30 3.29", "O2 | 2.13 1.68 0.15 | -0.32 0.25 0.29 | 0.00 0.00 | -1.66 -1.65", "O3 | -0.78 -2.72 -0.44 | -0.13 -0.03 -0.38 | 0.01 0.00 | -1.66 -1.66", "O4 | -0.11 2.12 1.40 | -0.30 -0.48 0.11 | 0.00 0.00 | -1.68 -1.67", "Si3 | -1.55 -3.25 0.84 | 0.34 0.57 -0.03 | 0.01 0.00 | 3.33 3.29", "O5 | -2.48 -4.52 0.38 | 0.21 0.25 0.16 | 0.00 0.00 | -1.68 -1.64"]}, "curves_in_HSE06": {"columns": "x | Q in u½Å | the cell's energy in eV above its own minimum, of N_i(-2) | of N_i(-3). Brackets mark a point that the curve leaves out, as one charge's electrons are changing their state there or before it, and a dash one that wasn't obtained.", "points": ["-0.62 | -6.06 | 2.611 | 5.533", "-0.47 | -4.58 | 1.416 | 4.171", "-0.32 | -3.13 | 0.622 | 3.164", "-0.18 | -1.78 | 0.188 | 2.478", "0.00 | 0.00 | 0.000 | 1.865", "0.17 | 1.62 | 0.125 | 1.494", "0.33 | 3.25 | 0.432 | 1.194", "0.50 | 4.87 | 0.809 | 0.880", "0.67 | 6.50 | 1.120 | 0.524", "0.83 | 8.12 | 1.380 | 0.177", "1.00 | 9.74 | 1.817 | 0.000", "1.16 | 11.31 | 2.732 | 0.310", "1.22 | 11.85 | 3.245 | 0.626", "1.30 | 12.67 | 4.333 | 1.455", "1.38 | 13.40 | (5.704) | 2.671"]}, "host_crystal": {"primitive_cell_Å": ["4.9192 0.0000 0.0000", "-2.4596 4.2602 0.0000", "0.0000 0.0000 5.4160"], "supercell_matrix": [[-2, 1, 0], [-2, -3, 0], [2, 1, 2]], "nearest_image_Å": 13, "means_over_directions_in_r²SCAN": {"optical_permittivity": 2.4, "static_permittivity": 4.5, "mean_longitudinal_optical_phonon_meV": 124}, "masses_of_one_band_and_valley_in_HSE06": {"electron": {"density_of_states": 0.49, "harmonic_mean": 0.49}, "hole": {"density_of_states": 4.2, "harmonic_mean": 3.0}}}, "notes_on_the_results": {"notes_with_values_in_HSE06_unless_they_name_another_method": ["N_i(-2) is never the lowest charge (a negative U), by at least 0.52 eV: -1 and -3 are equal at 6.18 eV from the valence band's edge.", "This N_i(-3) lies 1.07 eV above the lowest that was found at that charge, and so is metastable. The level between the two charges' lowest states is at 5.67 eV from the valence band's edge.", "In HSE06, DD-r²SCAN, HISS and r²SCAN the charge correction of N_i(-3) is large or fits poorly, so the level is less sure.", "In HSE06, DD-r²SCAN, HISS and r²SCAN an atom moves by over 0.6 Å, so one straight vibration describes the change only roughly.", "A level that involves a strongly relaxed state can depend on the cell. "]}, "run_times": ["HSE06 relaxation and search for lower electronic states in our DFT code, 4 runs (145 atoms): 18 to 34 s each on one H200.", "HSE06 in our DFT code: both charges' relaxations, the points of both curves, and the searches for lower electronic states (145 atoms): 149 s on one H200.", "HSE06 relaxation of the perfect supercell, and band edges in the primitive cell, in our DFT code (144 atoms): 15 s on one H200.", "HSE06 electron–phonon couplings with the band edges in our DFT code (145 atoms): 113 s on one H200.", "DD-r²SCAN in our DFT code: both charges' relaxations, the points of both curves, and the searches for lower electronic states (145 atoms): 255 s on one H200.", "DD-r²SCAN relaxation of the perfect supercell, and band edges in the primitive cell, in our DFT code (144 atoms): 14 s on one H200.", "HISS in our DFT code: both charges' relaxations, the points of both curves, and the searches for lower electronic states (145 atoms): 192 s on one H200.", "HISS relaxation of the perfect supercell, and band edges in the primitive cell, in our DFT code (144 atoms): 24 s on one H200.", "r²SCAN in our DFT code: both charges' relaxations, the points of both curves, and the searches for lower electronic states (145 atoms): 609 s on 32 vCPUs (AMD EPYC).", "r²SCAN relaxation of the perfect supercell, and band edges in the primitive cell, in our DFT code (144 atoms): 10 s on 32 vCPUs (AMD EPYC)."]}